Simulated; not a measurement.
{"formula": "Y3AuZn8", "space_group": "R3m", "property": "Bader charges", "method": {"name": "r²SCAN, with Bader's analysis of the density", "program": "our DFT code", "known_error": "In our tests on over 100 crystals, our DFT code's and VASP's mean charges of an element differed by 0.01 e in the median, and by about 0.3 e at most, in perchlorates, where our DFT code's match a calculation with all the electrons."}, "notes": ["Sites are numbered by element in the order of the structure's list, and are given only where an element's atoms differ by 0.05 e or more.", "A Bader charge is not an oxidation state: in a salt it's usually smaller, and in an alloy it also counts how the atoms share the space.", "Our own script averages the atoms' charges, and gives any maximum of the density on a bond between two like atoms of a non-metal or metalloid to those atoms.", "Electrons between the atoms, as in an electride, count as an atom's unless the density has a maximum there.", "The values leave out spin–orbit coupling."], "structure": {"cell": {"a": 5.3, "c": 26.444}, "sites": [["Y", "3a", 0, 0, 0], ["Y", "3a", 0, 0, 0.1274], ["Y", "3a", 0, 0, 0.5125], ["Au", "3a", 0, 0, 0.63], ["Zn", "3a", 0, 0, 0.3161], ["Zn", "3a", 0, 0, 0.8178], ["Zn", "9b", 0.1654, 0.8346, 0.3998], ["Zn", "9b", 0.1666, 0.8334, 0.9005]], "relaxed_in": "r²SCAN", "starting_structure": "a calculated one from the Alexandria database"}, "values": {"mean_charges_e": {"Y": 1.52, "Au": -0.97, "Zn": -0.45}, "charges_of_unlike_sites_e": {"Y1": 1.61, "Y2": 1.45, "Y3": 1.51, "Zn1": -0.15, "Zn2": -0.74, "Zn3": -0.52, "Zn4": -0.38}, "mean_basin_volumes_Å3": {"Y": 16.1, "Au": 25.5, "Zn": 17.6}}, "ground_state": {"method": "r²SCAN", "program": "our DFT code", "energy_above_hull_meV_per_atom": 111, "magnetic_order": "none"}, "run_times": {"this_property": ["Our DFT code, r²SCAN single point with Bader charges (12 atoms, 500 k-points): 97 s on 4 vCPUs (Intel Xeon)."]}}